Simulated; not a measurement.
{"formula": "La2Ir4InAs3", "space_group": "P-4m2", "property": "Bader charges", "method": {"name": "r²SCAN, with Bader's analysis of the density", "program": "our DFT code", "known_error": "In our tests on over 100 crystals, our DFT code's and VASP's mean charges of an element differed by 0.01 e in the median, and by about 0.3 e at most, in perchlorates, where our DFT code's match a calculation with all the electrons."}, "notes": ["Sites are numbered by element in the order of the structure's list, and are given only where an element's atoms differ by 0.05 e or more.", "A Bader charge is not an oxidation state: in a salt it's usually smaller, and in an alloy it also counts how the atoms share the space.", "Our own script averages the atoms' charges, and gives any maximum of the density on a bond between two like atoms of a non-metal or metalloid to those atoms.", "Electrons between the atoms, as in an electride, count as an atom's unless the density has a maximum there.", "The values leave out spin–orbit coupling."], "structure": {"cell": {"a": 4.186, "c": 11.022}, "sites": [["La", "2g", 0, 0.5, 0.2432], ["Ir", "1a", 0, 0, 0], ["Ir", "1b", 0.5, 0.5, 0], ["Ir", "2g", 0, 0.5, 0.6549], ["In", "1c", 0.5, 0.5, 0.5], ["As", "1d", 0, 0, 0.5], ["As", "2g", 0, 0.5, 0.872]], "relaxed_in": "r²SCAN", "starting_structure": "a calculated one from the Alexandria database"}, "values": {"mean_charges_e": {"La": 1.61, "Ir": -0.84, "In": 0.62, "As": -0.16}, "charges_of_unlike_sites_e": {"Ir1": -0.56, "Ir2": -0.57, "Ir3": -1.12, "As1": -0.36, "As2": -0.05}, "mean_basin_volumes_Å3": {"La": 20.2, "Ir": 21.3, "In": 16.8, "As": 17.0}}, "ground_state": {"method": "r²SCAN", "program": "our DFT code", "energy_above_hull_meV_per_atom": 78, "magnetic_order": "none"}, "run_times": {"this_property": ["Our DFT code, r²SCAN single point with Bader charges (10 atoms, 432 k-points): 43 s on 4 vCPUs (AMD EPYC)."]}}